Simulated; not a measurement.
{"formula": "MnInAlS4", "space_group": "Imma", "property": "band gap and magnetic moments under pressure", "method": {"name": "r²SCAN, from cells of slightly less and more volume with the shape and atoms relaxed, at 0 K", "program": "dft", "known_error": "In our tests of r²SCAN on nine mostly stiff crystals without moments, the gap's dE/d ln V was on average 1.0 eV from the measured one and its dE/dP 7 meV per GPa, though a soft crystal's error per GPa can be many times that, and those tests say nothing of a magnet's slopes."}, "notes": ["The remaining notes are on the crystal's structure and ground state.", "r²SCAN can choose the wrong magnetic order, or give one to a crystal that really has none."], "caution": "The crystal's structure or ground state is in some doubt; see the notes after the results.", "structure": {"cell": {"a": 7.319, "b": 7.459, "c": 10.426}, "sites": [["Mn", "4c", 0.25, 0.25, 0.25], ["In", "4a", 0, 0, 0], ["Al", "4e", 0, 0.25, 0.6336], ["S", "8h", 0, 0.0079, 0.2498], ["S", "8i", 0.2487, 0.25, 0.4962]], "relaxed_in": "r²SCAN", "starting_structure": "a calculated one from the Alexandria database"}, "values": {"gap_slope_with_pressure_meV_per_GPa": -31.0, "gap_slope_with_log_volume_eV": 2.6, "least_direct_gap_slope_with_log_volume_eV": 2.6, "log_moment_slope_with_log_volume": 0.13, "hydrostatic_bulk_modulus_GPa": 83.9}, "ground_state": {"method": "r²SCAN", "program": "dft", "energy_above_hull_meV_per_atom": 51, "band_gap_eV": 0.48, "magnetic_order": "antiferromagnetic"}, "notes_on_the_results": {"notes": ["With 2% less and more volume (steps of 0.02 in ln V), and the shape and atoms relaxed, in the same magnetic order, the pressure changes by +1.75 and −1.61 GPa, which is a bulk modulus of 83.9 GPa. Each 1% of volume changes a by 0.37%, b by 0.32% and c by 0.31%.", "The r²SCAN gap changes by −53 meV when squeezed and by +51 meV when stretched, so dE/d ln V is 2.60 eV and dE/dP is −31.0 meV per GPa.", "The gap stays direct, so the least direct gap has nearly the same slope.", "The integral of the spin density's size, which is 0.69 μB per atom, changes by −0.26% when squeezed and by +0.25% when stretched, so d ln m/d ln V is 0.13.", "The remaining notes are on the crystal's structure and ground state.", "Without a U, the gap in r²SCAN of a compound with moments on an open d shell can be several times too narrow."]}, "run_times": {"this_property": ["r²SCAN relaxation in a fixed cell, 6 runs (28 atoms, 72 k-points, spin-polarised): from 23 s (1 step) to 65 s (4 steps) on 16 vCPUs (Intel Xeon), summing to 4.7 min.", "r²SCAN single point with band energies, 3 runs (28 atoms, 72 k-points, bands at 33 k-points, spin-polarised): 31 to 42 s each on 16 vCPUs (Intel Xeon), summing to 1.8 min.", "Together these used 1.7 vCPU-hours."]}}